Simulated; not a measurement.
{"series": "Al(C2H5)2(Cp)* → Al(C2H5)2* + (Cp)* (Cp is cyclopentadienyl, C5H5), on the clean faces of conductors", "what_changes": "the face", "about": "These values are gathered from the members' own records, and the series may have further members that aren't given here. A pair of members is compared in the methods that have both. The methods disagree on it if two put it in opposite orders, each by more than any stated margin, and it's otherwise too close to tell if one is within that margin. Signs are counted likewise. A percentage is null where the mean size is within the margin. Agreement between methods doesn't show that they're right.", "quantities": [{"quantity": "the reaction's energy, in eV", "methods_and_checks": ["Plane-wave PAW DFT. rev-vdW-DF2 made the structures and vibrations, from starts that learned potentials proposed, and r²SCAN+rVV10, optB88-vdW and RPBE are single points on those structures. optB88-vdW is close kin to rev-vdW-DF2, so their agreement shows little, and RPBE has no dispersion, so it binds large fragments too weakly. A star marks what is adsorbed. Each fragment is alone in its cell on a clean face, where a film that grows is crowded and rough. Energies are electronic, with no zero-point energy unless they say so. Against 9 binding energies of H, O and small molecules on Ru, Rh and Ir, derived from measurements, the mean absolute error was 0.33 eV (29% of the mean size) in rev-vdW-DF2, 0.49 (43%) in r²SCAN+rVV10, 0.33 (29%) in optB88-vdW and 0.29 (25%) in RPBE. In rev-vdW-DF2, all of them were too strong. RPBE's error is mostly that of NH₃ and two alkanes, which it binds too weakly or not at all. In rev-vdW-DF2, 7 differences between them of over 0.2 eV (0.61 on average) were 25% off, and 100% had the right sign. So rev-vdW-DF2 missed our pass mark (0.2 eV and 25%, with differences under 50% off and 85% right in sign). Trends between faces are barely tested. No measured case had a halogen, a precursor or a large ligand, or was on Mo or a compound. In all 26 whole reactions that were checked against tabulated enthalpies (of metal halides, carbonyls and RuO₄), all four methods put the way from the gaseous precursor to the film too far uphill, by a mean 1.6 to 1.9 eV a molecule (47% to 57% of the mean size). Their spread doesn't show this error, and how it's shared among the steps is unknown."], "members": [{"member": "Al₃Sc(111)", "note": "Al(C2H5)2(Cp)* has a ring that lies on the slab, and holds its Al by only one carbon, so it's well on the way to splitting.", "rev-vdW-DF2": -1.0, "r²SCAN+rVV10": -0.93, "optB88-vdW": -1.04, "RPBE": -1.45}, {"member": "Al₃Ta(110)", "rev-vdW-DF2": -0.08, "r²SCAN+rVV10": 0.06, "optB88-vdW": -0.13, "RPBE": -0.55}, {"member": "Al₃Ti(110)", "rev-vdW-DF2": -0.44, "r²SCAN+rVV10": -0.45, "optB88-vdW": -0.45}, {"member": "CoAl(110)", "note": "Al(C2H5)2(Cp)* has a ring that lies on the slab, and holds its Al by only one carbon, so it's well on the way to splitting.", "rev-vdW-DF2": 0.27, "r²SCAN+rVV10": 0.33, "RPBE": 0.06}, {"member": "IrAl(110)", "note": "Al(C2H5)2(Cp)* has a ring that lies on the slab, and holds its Al by only one carbon, so it's well on the way to splitting.", "rev-vdW-DF2": 0.23, "r²SCAN+rVV10": 0.35, "optB88-vdW": 0.16, "RPBE": -0.04}, {"member": "NiAl(100)", "note": "Al(C2H5)2(Cp)* has a ring that lies on the slab, and holds its Al by only one carbon, so it's well on the way to splitting.", "rev-vdW-DF2": -0.58, "optB88-vdW": -0.52, "RPBE": -0.84}, {"member": "NiAl(110)", "note": "Al(C2H5)2(Cp)* has a ring that lies on the slab, and holds its Al by only one carbon, so it's well on the way to splitting.", "rev-vdW-DF2": -0.29, "r²SCAN+rVV10": -0.26, "optB88-vdW": -0.3, "RPBE": -0.47}, {"member": "Ni₂Al₃(10-11)", "note": "Al(C2H5)2(Cp)* has a ring that lies on the slab, and holds its Al by only one carbon, so it's well on the way to splitting.", "rev-vdW-DF2": -0.47, "r²SCAN+rVV10": -0.53, "optB88-vdW": -0.45, "RPBE": -0.59}, {"member": "RhAl(110)", "note": "Al(C2H5)2(Cp)* has a ring that lies on the slab, and holds its Al by only one carbon, so it's well on the way to splitting.", "rev-vdW-DF2": 0.1, "r²SCAN+rVV10": 0.19, "optB88-vdW": 0.03, "RPBE": -0.19}, {"member": "RuAl(100)", "note": "Al(C2H5)2(Cp)* has a ring that lies on the slab, and holds its Al by only one carbon, so it's well on the way to splitting.", "rev-vdW-DF2": 0.17, "r²SCAN+rVV10": 0.16, "optB88-vdW": 0.19, "RPBE": -0.15}, {"member": "RuAl(110)", "note": "Al(C2H5)2(Cp)* has a ring that lies on the slab, and holds its Al by only one carbon, so it's well on the way to splitting.", "r²SCAN+rVV10": -0.32, "optB88-vdW": -0.22, "RPBE": -0.64}, {"member": "η₂-CuAl(001)", "note": "Al(C2H5)2(Cp)* has a ring that lies on the slab, and holds its Al by only one carbon, so it's well on the way to splitting.", "rev-vdW-DF2": -0.36, "r²SCAN+rVV10": -0.37, "optB88-vdW": -0.3, "RPBE": -0.65}, {"member": "θ-CuAl₂(001)", "note": "Al(C2H5)2(Cp)* has a ring that lies on the slab, and holds its Al by only one carbon, so it's well on the way to splitting.", "rev-vdW-DF2": -0.31, "r²SCAN+rVV10": -0.22, "optB88-vdW": -0.31, "RPBE": -0.74}, {"member": "θ-CuAl₂(101)", "rev-vdW-DF2": -0.1, "r²SCAN+rVV10": -0.15, "optB88-vdW": -0.06, "RPBE": -0.18}]}, {"quantity": "the barrier, as the rise from the reactants to the highest of them, the top and the products, in eV", "methods_and_checks": ["Plane-wave PAW DFT. rev-vdW-DF2 made the structures and vibrations, from starts that learned potentials proposed, and r²SCAN+rVV10, optB88-vdW and RPBE are single points on those structures. optB88-vdW is close kin to rev-vdW-DF2, so their agreement shows little, and RPBE has no dispersion, so it binds large fragments too weakly. A star marks what is adsorbed. Each fragment is alone in its cell on a clean face, where a film that grows is crowded and rough. Energies are electronic, with no zero-point energy unless they say so. Against 15 barriers of small molecules on Ru, Rh, Ir and NiAl, derived from measurements (three are those of functionals that match molecular beams, one of them RPBE), the mean absolute error was 0.41 eV (46% of the mean size) in rev-vdW-DF2, 0.50 (55%) in r²SCAN+rVV10, 0.35 (39%) in optB88-vdW and 0.16 (18%) in RPBE. On average rev-vdW-DF2 put the 7 from the gas 0.56 eV (77%) too low, the 5 splittings on the surface 0.29 eV (31%) too low and the 3 recombinations 0.28 eV (22%) too high. In rev-vdW-DF2, 29 differences between them of over 0.2 eV (0.87 on average) were 58% off, and 86% had the right sign. So rev-vdW-DF2 missed our pass mark (0.2 eV and 25%, with differences under 50% off and 85% right in sign). RPBE met it. Trends between faces are barely tested. No measured case had a halogen, a precursor or a large ligand, or was on Mo or a silicide. In all 26 whole reactions that were checked against tabulated enthalpies (of metal halides, carbonyls and RuO₄), all four methods put the way from the gaseous precursor to the film too far uphill, by a mean 1.6 to 1.9 eV a molecule (47% to 57% of the mean size). Their spread doesn't show this error, and how it's shared among the steps is unknown."], "members": [{"member": "Al₃Sc(111)", "note": "Al(C2H5)2(Cp)* has a ring that lies on the slab, and holds its Al by only one carbon, so it's well on the way to splitting.", "rev-vdW-DF2": 0.15, "optB88-vdW": 0.06, "RPBE": 0.0}, {"member": "Al₃Ta(110)", "r²SCAN+rVV10": 0.82, "optB88-vdW": 0.63, "RPBE": 0.56}, {"member": "Al₃Ti(110)", "note": "The reactants are still whole on both sides of this saddle, so it only changes how they're bound. ", "rev-vdW-DF2": 0.56, "r²SCAN+rVV10": 0.67, "optB88-vdW": 0.46, "RPBE": 0.32}, {"member": "CoAl(110)", "note": "In DFT a rough band between a minimum of the reactants and one of the products showed no saddle above both, so the top is the highest minimum on it. Al(C2H5)2(Cp)* has a ring that lies on the slab, and holds its Al by only one carbon, so it's well on the way to splitting. The top had the program's warning on its electronic state: unconfirmed nonmagnetic state.", "rev-vdW-DF2": 0.53, "r²SCAN+rVV10": 0.73, "optB88-vdW": 0.4, "RPBE": 0.26}, {"member": "D0₂₃-ZrAl₃(110)", "r²SCAN+rVV10": 0.61, "optB88-vdW": 0.4, "RPBE": 0.22}, {"member": "IrAl(110)", "note": "Al(C2H5)2(Cp)* has a ring that lies on the slab, and holds its Al by only one carbon, so it's well on the way to splitting.", "r²SCAN+rVV10": 1.04, "optB88-vdW": 0.61}, {"member": "NiAl(100)", "note": "In DFT a rough band between a minimum of the reactants and one of the products showed no saddle above both, so the top is the highest minimum on it. Al(C2H5)2(Cp)* has a ring that lies on the slab, and holds its Al by only one carbon, so it's well on the way to splitting.", "rev-vdW-DF2": 0.23, "r²SCAN+rVV10": 0.18, "optB88-vdW": 0.22, "RPBE": 0.04}, {"member": "NiAl(110)", "note": "In DFT a rough band between a minimum of the reactants and one of the products showed no saddle above both, so the top is the highest minimum on it. Al(C2H5)2(Cp)* has a ring that lies on the slab, and holds its Al by only one carbon, so it's well on the way to splitting.", "rev-vdW-DF2": 0.12, "r²SCAN+rVV10": 0.2, "optB88-vdW": 0.07, "RPBE": 0.06}, {"member": "Ni₂Al₃(10-11)", "note": "Al(C2H5)2(Cp)* has a ring that lies on the slab, and holds its Al by only one carbon, so it's well on the way to splitting. ", "r²SCAN+rVV10": 0.15, "optB88-vdW": 0.33, "RPBE": 0.39}, {"member": "RhAl(110)", "note": "Al(C2H5)2(Cp)* has a ring that lies on the slab, and holds its Al by only one carbon, so it's well on the way to splitting.", "r²SCAN+rVV10": 0.74, "optB88-vdW": 0.58, "RPBE": 0.54}, {"member": "RuAl(100)", "note": "Al(C2H5)2(Cp)* has a ring that lies on the slab, and holds its Al by only one carbon, so it's well on the way to splitting.", "r²SCAN+rVV10": 0.35, "optB88-vdW": 0.45, "RPBE": 0.37}, {"member": "RuAl(110)", "note": "Al(C2H5)2(Cp)* has a ring that lies on the slab, and holds its Al by only one carbon, so it's well on the way to splitting.", "rev-vdW-DF2": 0.22, "r²SCAN+rVV10": 0.29, "optB88-vdW": 0.23, "RPBE": 0.09}, {"member": "γ-TiAl(110)", "note": "In DFT a rough band between a minimum of the reactants and one of the products showed no saddle above both, so the top is the highest minimum on it. Further bonds part past its top.", "r²SCAN+rVV10": 0.27, "optB88-vdW": 0.23, "RPBE": 0.19}, {"member": "η₂-CuAl(001)", "note": "Al(C2H5)2(Cp)* has a ring that lies on the slab, and holds its Al by only one carbon, so it's well on the way to splitting.", "rev-vdW-DF2": 0.26, "r²SCAN+rVV10": 0.21, "optB88-vdW": 0.35}, {"member": "θ-CuAl₂(001)", "note": "Al(C2H5)2(Cp)* has a ring that lies on the slab, and holds its Al by only one carbon, so it's well on the way to splitting.", "r²SCAN+rVV10": 0.3, "optB88-vdW": 0.18, "RPBE": 0.12}, {"member": "θ-CuAl₂(101)", "rev-vdW-DF2": 0.35, "r²SCAN+rVV10": 0.4, "optB88-vdW": 0.36, "RPBE": 0.28}]}]}